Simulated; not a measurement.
{"formula": "CuCrP2S6", "space_group": "P2_1/c", "property": "band gap", "method": {"name": "HSE06, without phonons or spin–orbit coupling", "program": "dft", "known_error": "In our tests on 44 magnetic insulators of 3d metals, HSE06 missed the measured gap, mostly an edge of absorption, by 0.7 eV on average, and was usually too wide."}, "notes": ["HSE06's band edges were sought on its k-mesh, at points where the ground state's bands lie at or near their edges, and where its own levels pointed to a narrower gap. So a place that symmetry doesn't fix is usually taken from those bands, and is only rough.", "HSE06 can open a false gap in a magnetic chalcogenide, pnictide or intermetallic compound of V, Cr, Fe, Co or Ni that is really a metal, or make a real gap far too wide: in one of our tests three times the measured one.", "Coordinates of k are in the reciprocal axes of the conventional cell.", "The remaining notes are on the crystal's structure and ground state.", "A measured crystal that otherwise matches it is reported with a distortion to a lower symmetry, which the calculated one lacks.", "r²SCAN+rVV10 can choose the wrong magnetic order, or give one to a crystal that really has none."], "caution": "The crystal's structure or ground state is in some doubt; see the notes after the results.", "values": {"band_gap_eV": 2.31, "gap_type": "indirect, but nearly direct", "valence_top_at": "near k = (0.32, 0, 0.2)", "conduction_bottom_at": "zone-boundary point k = (0.5, 0, −0.5)", "least_direct_gap_eV": 2.32, "least_direct_gap_at": "near k = (0.32, 0, 0.2)"}, "structure": {"cell": {"a": 5.936, "b": 10.295, "c": 13.448, "beta": 106.62}, "sites": [["Cu", "4e", 0.179, 0.2517, 0.1394], ["Cr", "4e", 0.2514, 0.585, 0.2492], ["P", "4e", 0.2057, 0.5859, 0.6678], ["P", "4e", 0.3115, 0.5787, 0.836], ["S", "4e", -0.0033, 0.0605, 0.6223], ["S", "4e", 0.0224, 0.571, 0.3744], ["S", "4e", 0.0228, 0.7476, 0.1299], ["S", "4e", 0.4667, 0.7417, 0.3802], ["S", "4e", 0.4857, 0.5806, 0.1266], ["S", "4e", 0.4903, 0.072, 0.8695]], "relaxed_in": "r²SCAN+rVV10", "starting_structure": "a calculated one from the Materials Project"}, "ground_state": {"method": "r²SCAN+rVV10", "program": "dft", "energy_above_hull_meV_per_atom": 0, "band_gap_eV": 1.47, "magnetic_order": "antiferromagnetic", "kind_of_order_is_decided_in_this_method": false}, "notes_on_the_results": {"notes": ["At their nearest, the two edges' k-points lie 0.28 Å⁻¹ apart.", "The remaining notes are on the crystal's structure and ground state.", "The magnetic order is undecided, since the lowest states are too close to rank with confidence.", "The gap depends on the order: in r²SCAN+rVV10 and on the same k-points, another state, with a net moment of 3.0 μB per formula unit, has a gap that is 0.08 eV narrower."]}, "run_times": {"this_property": ["HSE06 single point with band energies (40 atoms, 12 k-points, bands at 8 k-points, spin-polarised): 2.3 min on 32 vCPUs (AMD EPYC)."]}}